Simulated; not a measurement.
{"formula": "TiS3", "space_group": "P2_1/m", "property": "the optical frequencies, with the atoms that move in each", "method": {"name": "lattice dynamics at Γ, starting from the crystal as relaxed in AM05", "program": "VASP 6.6.1", "run_in": "AM05", "as_run": ["VASP calculated the vibrations at Γ from displacements in AM05, for the relaxed crystal."], "in_general": "The harmonic frequencies at the zone centre of the primitive cell are calculated in the ground state's own method and magnetic order, for a metal or an insulator. They leave out the longitudinal shift, anharmonicity and the rest of the zone, so they can't show that a crystal is stable. Against 15 or more crystals' measurements, r²SCAN's and HSE06's highest frequency was typically 2 or 3% off, more if soft. Our DFT code gives the force constants, or VASP the forces on displaced atoms, from which our own scripts take them. The scripts impose the crystal's symmetry and the acoustic sum rule, and find the modes."}, "notes": ["VASP calculated the vibrations at Γ from displacements in AM05, for the relaxed crystal."], "caution": "Some of these results are doubtful; see the notes after them.", "structure": {"cell": {"a": 4.932, "b": 3.37, "c": 12.576, "beta": 93.93}, "sites": [["Ti", "2e", 0.2315, 0.25, 0.3942], ["S", "2e", -0.004, 0.25, 0.724], ["S", "2e", 0.5823, 0.25, 0.7239], ["S", "2e", 0.7438, 0.25, 0.4648]], "relaxed_in": "AM05", "starting_structure": "a measured one from the Crystallography Open Database"}, "values": {"lowest_optical_vibration_at_Γ_in_cm⁻¹": 67, "highest_vibration_at_Γ_without_the_longitudinal_shift_in_cm⁻¹": 551}, "notes_on_the_results": {"notes": ["Optical vibrations at Γ in cm⁻¹, each with the element that has the largest share of its kinetic energy: 67 (98% S), 75 (93% S), 88 (100% S), 98 (100% S), 111 (74% S), 122 (59% S), 160 (74% S), 169 (90% S), 207 (99% S), 215 (100% S), 266 (66% Ti), 270 (64% Ti), 276 (99% S), 292 (87% S), 299 (77% S), 311 (57% Ti), 340 (59% Ti), 364 (52% S), 400 (51% Ti), 551 (97% S), 551 (97% S). In a polar crystal these are the transverse frequencies.", "Each element's frequency in cm⁻¹, if one of its atoms moved in every primitive cell, all in step, with the other atoms held, as a root mean square over sites and directions: Ti 268 and S 266. That leaves out the forces between an atom and its own copies, the nearest 3.4 Å away, so an atom that moved alone could be far faster. The root mean square of all the frequencies at Γ, with the three acoustic ones as zero, is 266 cm⁻¹."], "on_the_method": {"caveats": ["Its layers, chains or molecules are all but unbound in this functional, so its volume probably depends on where the relaxation stopped."]}}, "run_times": {"this_calculation": ["VASP, AM05 forces in one displaced cell for Γ phonons, 16 runs (8 atoms, 192 k-points): 7.7 to 21 min each on 16 vCPUs, summing to 3.8 h."]}}